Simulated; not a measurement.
{"formula": "Y3Ag2Ga9", "space_group": "Immm", "property": "optical response and colour of a metal", "method": {"name": "r²SCAN", "program": "dft", "known_error": "In our tests on 21 metals, its reflectance near 633 nm missed the measured one by 4 percentage points in the median, but by 19 to 28 in copper, TiN and AuAl₂, and in an earlier test by 38 in VN."}, "notes": ["The spectrum is that of independent particles, without local fields or spin–orbit coupling. The free electrons' damping isn't calculated, but taken as 0.1 eV. The transitions between bands are smeared by 0.1 eV, and their lifetimes, which would smooth peaks and dips, are left out.", "A reflectance is a flat surface's at normal incidence, and the colour is that of its mirror reflection in daylight. They and ε are means over polarisations. The film is free-standing and has that mean ε, and the sunlight is AM1.5G. The sphere is far smaller than the wavelength, and a value for a range is a mean over photon energy.", "The lowest plasmon is taken as the first energy at which ε₁ rises through zero with an ε₂ under 2, or under 5 if that zero is sharp. The strongest peak of energy loss can lie far higher. Over 8 eV ε₁ often grazes zero, so the plasmon can be many eV wide, and another zero could have counted. Its energy hasn't been tested against measurement."], "values": {"unscreened_plasma_energy_of_free_electrons_eV": 4.29, "least_unscreened_plasma_energy_over_polarisations_eV": 3.85, "polarisation_of_plasmon_and_onset": "along a", "lowest_plasmon_eV": 14.07, "interband_onset_eV": null, "reflectance_percent": {"450 nm": 59, "550 nm": 61, "633 nm": 58, "650 nm": 58}, "permittivity_at_633_nm": {"ε1": 2.4, "ε2": 27}, "interband_ε2": {"0.5 eV": 74, "0.75 eV": 42, "1 eV": 34, "1.25 eV": 30, "1.5 eV": 27, "2 eV": 27, "3 eV": 19, "5 eV": 6.8}, "colour_CIELAB": {"L*": 82, "a*": -2, "b*": 0, "C*": 2}, "sunlight_absorbed_by_an_opaque_piece_percent": 38, "daylight_through_a_10_nm_film_percent": 15, "width_of_hyperbolic_range_eV": 0.0, "absorption_of_a_small_sphere_in_water_um2_per_um3": {"400 to 700 nm": 11, "700 to 1350 nm": 4.7}, "mean_interband_ε2_from_800_to_2500_nm": 38}, "structure": {"cell": {"a": 4.206, "b": 9.999, "c": 12.57}, "sites": [["Y", "2a", 0, 0, 0], ["Y", "4i", 0, 0, 0.3188], ["Ag", "4h", 0, 0.221, 0.5], ["Ga", "2d", 0.5, 0, 0.5], ["Ga", "8l", 0, 0.275, 0.14], ["Ga", "8l", 0, 0.3752, 0.3341]], "relaxed_in": "r²SCAN", "starting_structure": "a calculated one from the Alexandria database"}, "ground_state": {"method": "r²SCAN", "program": "dft", "energy_above_hull_meV_per_atom": 16, "magnetic_order": "none"}, "notes_on_the_results": {"notes": ["The free electrons' plasma energy is 4.29 eV (4.6 along a, 4.3 along b and 3.8 along c). The plasmon is given for light polarised along a, where the crystal conducts best. That polarisation's ε₁ first rises through zero at 1.17 eV, but with an ε₂ of 22 that is too damped to count as a plasmon. The lowest zero that is sharp, or has little loss, is the plasmon at 14.07 eV.", "For light polarised along a, the ε₂ of the transitions between bands is already over 1 at 0.3 eV, the lowest energy that is looked at, so no onset is given. A clear window, in which it stays under 1 just above the plasmon, is looked for only where the plasmon lies under 5 eV.", "At 633 nm, by axis, ε is 6.1 + 27i along a, −6.3 + 24i along b and 7.3 + 29i along c. Depending on the polarisation, it reflects 56% along a, 62% along b and 56% along c, a contrast of 6 points.", "The absorption of a small sphere of it in water has no strong, clear peak between 0.5 and 5 eV, but rises to 73 μm² per μm³ by 5 eV. The sphere's plasmon needs ε₁ near −3.5 and a small ε₂.", "From 1.18 eV to 2.28 eV, ε₁ is negative for one polarisation and positive for another. But to count as hyperbolic it has to be larger in size than ε₂ in both, and no such range is 0.05 eV wide. Within that stretch it comes nearest at 1.77 eV, where ε is 7.0 + 27i along a, −7.2 + 28i along b and 6.6 + 27i along c."]}, "run_times": {"this_property": ["r²SCAN single point with independent-particle optics (14 atoms, 288 k-points, 144-point k-mesh for the optics, 188 bands, k·p interpolation between the k-points): 52 s on 16 vCPUs (AMD EPYC)."]}}